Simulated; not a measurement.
{"formula": "FrSiH3", "space_group": "Pnma", "property": "electric field gradients and quadrupole couplings", "method": {"name": "r²SCAN", "program": "dft", "known_error": "In our tests on 74 crystals, 83 quadrupole couplings of various elements lay typically 10% from the measured ones, and within 25% four times in five, though small ones can be far off."}, "notes": ["The gradients are for atoms at rest. Vzz is the tensor's principal value of largest size. A coupling is the size of eQVzz/h, for the isotope's tabulated quadrupole moment Q (Stone, IAEA, INDC(NDS)-0833, 2021). A site's number counts its element's sites in the structure's order.", "We haven't compared a gradient at Fr with measurement, so the known error doesn't cover it.", "Our tests had no ²H.", "The values leave out spin–orbit coupling.", "The remaining notes are on the crystal's structure and ground state.", "Nearly all the compounds of Fr from which the hull is built are copies of like elements' compounds, so a missing competing phase is likelier than usual.", "The gap in r²SCAN is typically 20 to 30% too narrow, by our tests."], "values": {"sites": {"Fr": {"Vzz_1e21_V_per_m2": -5.09, "asymmetry": 0.6}, "Si": {"Vzz_1e21_V_per_m2": -6.23, "asymmetry": 0.08}, "H1": {"Vzz_1e21_V_per_m2": 1.22, "asymmetry": 0.1, "Vzz_axis": "towards a neighbouring Si", "isotope": "2H", "quadrupole_coupling_size_MHz": 0.084, "highest_NQR_line_MHz": 0.065}, "H2": {"Vzz_1e21_V_per_m2": 1.2, "asymmetry": 0.1, "Vzz_axis": "towards a neighbouring Si", "isotope": "2H", "quadrupole_coupling_size_MHz": 0.083, "highest_NQR_line_MHz": 0.064}}}, "structure": {"cell": {"a": 9.749, "b": 6.081, "c": 7.534}, "sites": [["Fr", "4c", 0.1972, 0.25, 0.1621], ["Si", "4c", 0.04, 0.25, 0.6608], ["H", "4c", 0.3842, 0.25, 0.8096], ["H", "8d", 0.0653, 0.0663, 0.7977]], "relaxed_in": "r²SCAN", "starting_structure": "a guess, made by putting other elements into another crystal's structure, with its cell estimated from like compounds, by learned potentials and a fit to DFT's volumes"}, "ground_state": {"method": "r²SCAN", "program": "dft", "energy_above_hull_meV_per_atom": 19, "magnetic_order": "none"}, "run_times": {"this_property": ["r²SCAN single point with electric field gradients (20 atoms, 90 k-points): 27 s on 4 vCPUs (Intel Xeon)."]}}